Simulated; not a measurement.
{"formula": "La2SiO4Se", "space_group": "Pbcm", "property": "surface energy and band edges", "of": {"face": "(1 0 0)", "termination": "Se, with La at 1.18 Å beneath it as cut"}, "method": {"name": "r²SCAN on a slab, with HSE06 for the band edges that are marked so", "program": "dft", "known_error": "In our tests on ten faces, ionisation energies were on average 0.4 eV off in HSE06 and 0.8 in r²SCAN, and up to 1.1 and 1.7 too low (MgO), and seven faces' affinities 0.3 and 0.4 eV off on average, and up to 0.9 and 1.2; the surface energy is untested."}, "notes": ["The cut isn't flat, but goes round some atoms.", "The slab is bare and stoichiometric. A learned potential (PET-OMat) chose its cut and starting positions, from which r²SCAN relaxed it, with its middle held. A reconstruction may have been missed.", "The remaining notes are on the crystal's structure and ground state.", "The gap in r²SCAN is typically 20 to 30% too narrow, by our tests."], "caution": "Some of these results are doubtful; see the notes after them.", "structure": {"cell": {"a": 6.303, "b": 7.346, "c": 11.221}, "sites": [["La", "4c", 0.1067, 0.25, 0], ["La", "4d", 0.3754, 0.5381, 0.25], ["Si", "4c", 0.6114, 0.25, 0], ["O", "8e", 0.2341, 0.5789, 0.0325], ["O", "8e", 0.4529, 0.2313, 0.6154], ["Se", "4d", 0.0803, 0.8989, 0.25]], "relaxed_in": "r²SCAN", "starting_structure": "a calculated one from the Materials Project", "slab": {"atoms": 96, "thickness_A": 18.9, "surface_cell": {"a": 7.35, "b": 11.22, "gamma": 90.0}}}, "values": {"surface_energy_J_per_m2": 0.7, "ionisation_energy_eV": 5.69, "electron_affinity_eV": 2.8, "ionisation_energy_hse06_eV": 5.99, "electron_affinity_hse06_eV": 2.24, "gap_at_face_eV": 2.89, "tensile_surface_stress_averaged_over_directions_N_per_m": 1.4, "outer_atoms_move_out_from_slab_middle_A": {"Se": -0.41}}, "ground_state": {"method": "r²SCAN", "program": "dft", "energy_above_hull_meV_per_atom": 0, "magnetic_order": "none"}, "notes_on_the_results": {"notes": ["Relaxing moves Se atoms by up to 1.0 Å, so the values are of a face that has rearranged, and may no longer end as it was cut.", "The cut breaks 9.7 La–O (2.52 Å) and 9.7 La–Se (3.24 to 3.58 Å) bonds per nm², for the two new faces together."]}, "run_times": {"this_property": ["The learned potential PET-OMat, first guess at the structure, which DFT may not use (32 atoms): 10 s on 4 vCPUs (Intel Xeon).", "The learned potential PET-OMat, screening and relaxations of candidate slabs, 3 runs (at most 128 atoms): from 2.7 min (1 face) to 18 min (13 faces) on 16 vCPUs (AMD EPYC), summing to 27 min.", "r²SCAN relaxation in a fixed cell (64 atoms, 6 k-points, cell with vacuum, 6 steps): 4 s on one H100 GPU.", "r²SCAN relaxation in a fixed cell (32 atoms, 9 k-points, cell with vacuum, 6 steps): 1.9 min on 4 vCPUs (Intel Xeon 6975P-C).", "r²SCAN single point, 4 runs: from 20 s (32 atoms, 36 k-points) to 94 s (64 atoms, 6 k-points, cell with vacuum) on 4 vCPUs (Intel Xeon), summing to 3.5 min.", "r²SCAN relaxation in a fixed cell, 4 runs (cell with vacuum): from 42 s to 73 s (both of those: 96 atoms, 6 k-points, 6 steps) on 16 vCPUs (AMD EPYC), summing to 3.6 min.", "r²SCAN single point, 6 runs (cell with vacuum): from 17 s (64 atoms, 4 k-points) to 31 s (96 atoms, 8 k-points) on 16 vCPUs (AMD EPYC), summing to 2.4 min.", "r²SCAN single point, 2 runs (32 atoms): 22 s (4 k-points, cell with vacuum) and 33 s (32 k-points) on 4 vCPUs (AMD EPYC).", "r²SCAN single point with band energies, 3 runs (cell with vacuum): from 62 s (64 atoms, 12 k-points, bands at 16 k-points) to 83 s (96 atoms, 8 k-points, bands at 14 k-points) on 16 vCPUs (AMD EPYC), summing to 3.6 min.", "r²SCAN single point with band energies, 2 runs (32 atoms, bands at 1 k-point): 19 s (16 k-points) and 22 s (18 k-points) on 4 vCPUs (AMD EPYC).", "HSE06 single point (32 atoms, 16 k-points): 37 s on 16 vCPUs (AMD EPYC).", "HSE06 single point, 3 runs (4 k-points, cell with vacuum): from 37 s (32 atoms) to 2.6 min (64 atoms) on 16 vCPUs (AMD EPYC), summing to 4.8 min.", "Together these used 12 vCPU-hours and 4 s of an H100.", "These runs were for 3 cuts of its faces together."]}}